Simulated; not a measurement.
{"material": "amorphous SiO₂/largely crystalline HfO₂ with an oxide layer of 75% P and 25% Sr", "family": "dipole layers between amorphous silica and largely crystalline hafnia", "design": {"dopant": "Sr", "codopant": "P", "share": 75}, "added_cations_1e14_per_cm2": {"P": 5.44, "Sr": 1.81}, "method": "Learned potentials made this structure. NEP89 quenched the two films, and PET-MAD relaxed them, and then, with every mass set to 25 u, melted the middle of the stack at 5000 K, held it at 3200 K for 4.5 ps, cooled it to 1400 K in 9 ps and then to 100 K, and relaxed it. r²SCAN at 500 eV (PAW, Γ point, dipole correction) then relaxed it for up to 12 steps, towards 0.12 eV/Å. Atoms tagged 0 stayed where the potentials put them, and those tagged 2 moved as one body. The undoped stacks' and crystalline oxides' values were calculated beforehand in the DFT code, with the same PAW files. A threshold shift is the vacuum step of a blank, which is the same stack with a layer of HfO₂, less this stack's. In trials with P alone, no chain of bonds joined the silica to the hafnia in 3 of 16 cells. The shift of such a cell is that of two separate faces with the oxide between them, and not of a bonded gate stack.", "check_against_measurements": "This method missed its check: for six elements, differences between mean shifts were 0.32 V off, where 0.25 was allowed and predicting no change gives 0.44. That supports a large change's direction, and not its size. The other quantities are unchecked. No measured shift was compared for P. Measured with Sr alone, in other stacks: the most negative of five caps of unknown dose (Kirsch et al., Applied Physics Letters, 2008), whose shifts were 0.25 to 0.6 V in size (Sivasubramani et al., VLSI Symposium 2007).", "limits": "There is no silicon channel, gate metal or fixed charge, and the layer was put at the interface by hand. The potentials have no explicit long-range electrostatics. PET-MAD's energies favour large dipoles more than r²SCAN's do, so it probably exaggerates differences between layers. The slab's free faces can set its gap. The melt's height is fixed by an assumed volume for each oxide, which the added thickness mostly repeats.", "note": "This is one small glass. Its step scatters from glass to glass by 0.6 to 1.2 V, depending on the layer, so only the mean of many is a prediction. A state's shares are as the DFT code divides it among the atoms, and another division would give other shares.", "zero_of_the_shifts": "The blank only adds HfO₂ to HfO₂, which should shift nothing, yet its vacuum step lies 0.26 ± 0.05 V from that of the stack with no layer, for an unknown cause. So the zero of these shifts is unsure by about that much, and those from the blank were mostly more negative than the measured ones.", "threshold_shift_of_all_cells_V": {"mean": -0.526, "standard_error": 0.096, "cells": 126, "mean_from_the_stack_with_no_layer": -0.262}, "r2SCAN": {"vacuum_step_hafnia_less_silica_eV": 0.653, "slab_gap_eV": 3.315, "highest_filled_state_shares": {"O": 0.94, "Si": 0.0, "Hf": 0.01, "P": 0.04, "Sr": 0.0}, "lowest_empty_state_shares": {"O": 0.71, "Si": 0.28, "Hf": 0.0, "P": 0.0, "Sr": 0.01}, "threshold_shift_V": -2.297, "largest_force_left_eV_per_angstrom": 0.114, "dopants": {"P": {"effective_coordination_number": 3.85, "oxygen_bond_angstrom": 1.535, "share_of_its_oxygens_on_Si": 0.0, "share_of_its_oxygens_on_Hf": 0.64}, "Sr": {"effective_coordination_number": 4.71, "oxygen_bond_angstrom": 2.477, "share_of_its_oxygens_on_Si": 0.27, "share_of_its_oxygens_on_Hf": 0.18}}, "Si_O_Si_bridges": 48, "oxygens_on_one_Si": 0, "O_O_bonds": 0}, "structure_from_the_learned_potentials": {"cell_angstrom": [10.5, 10.5, 30.0], "elements": "O Si Si O O Si Si O O Si O O Si O O O O O Si O O O O O O O O O Si O O Si O O O Si Si O O O Si O O O Si O O Si O O Si Si Si O Si O O O O Si O O Si Si Si O Si Si O O O O O O Hf O Hf Hf O O O O Hf Hf O Hf O O O O O O Hf Hf O O Hf Hf O O Hf O O Hf Hf O O O O Hf Hf O O Hf O O Hf O O O O O Hf O O Hf O Hf O Hf O O O O Hf O O O Hf O O O O Hf O O P P O O P O P Sr O O O O O O P O P Sr O O O O O", "tags": "0111010000010110100011110101010100000000111101111010001110010101110110011122112221212211122212112211221222211112112111221212121112222212112211211111111111111111111111111", "positions_angstrom": [[0.079, 10.281, 7.623], [7.512, 2.78, 11.52], [7.029, 5.564, 10.659], [1.218, 3.608, 9.775], [1.404, 2.57, 7.419], [6.489, 3.224, 8.992], [5.028, 10.358, 6.988], [2.867, 2.865, 5.309], [10.083, 4.404, 7.643], [9.795, 4.608, 6.032], [2.537, 8.238, 8.392], [5.964, 2.426, 11.939], [1.362, 2.436, 5.798], [8.96, 8.596, 11.653], [4.468, 0.424, 10.922], [9.0, 10.304, 5.464], [7.83, 6.875, 10.187], [5.268, 10.115, 8.567], [1.043, 3.939, 8.219], [8.203, 4.44, 5.68], [8.637, 9.148, 9.086], [5.706, 6.162, 11.418], [0.748, 2.279, 11.902], [0.632, 8.929, 10.095], [4.459, 1.349, 6.684], [0.215, 10.33, 12.28], [0.972, 0.906, 5.408], [4.423, 8.257, 10.256], [0.024, 10.211, 5.986], [1.482, 4.821, 12.069], [4.045, 9.175, 6.454], [4.665, 2.052, 10.988], [6.815, 3.069, 7.463], [0.403, 8.743, 5.464], [2.076, 5.134, 7.824], [9.358, 0.05, 8.676], [3.682, 5.298, 8.046], [0.218, 3.483, 5.271], [10.279, 6.094, 5.582], [7.656, 1.917, 5.345], [4.338, 6.723, 10.73], [0.887, 7.666, 12.393], [7.633, 2.539, 9.92], [5.066, 3.167, 14.643], [0.621, 7.326, 6.205], [3.938, 5.609, 9.62], [7.65, 4.442, 11.703], [5.182, 9.688, 10.118], [6.646, 9.349, 10.721], [2.228, 7.192, 5.994], [0.035, 8.84, 11.618], [4.264, 2.882, 6.155], [7.805, 0.562, 6.209], [8.265, 0.832, 7.754], [10.085, 1.217, 11.58], [5.088, 2.57, 9.503], [6.555, 4.814, 9.318], [6.435, 10.212, 6.205], [4.238, 3.925, 7.413], [1.658, 6.386, 11.667], [4.31, 6.599, 7.293], [1.266, 6.512, 10.088], [3.308, 7.849, 7.003], [1.733, 3.395, 11.291], [1.135, 7.777, 9.055], [9.834, 0.867, 10.006], [7.058, 3.302, 5.892], [7.966, 8.483, 10.392], [3.238, 6.682, 11.909], [5.545, 3.432, 5.276], [0.199, 7.421, 7.789], [8.685, 1.86, 12.179], [9.663, 7.198, 21.064], [2.835, 7.43, 17.26], [4.252, 3.752, 23.203], [0.37, 3.755, 24.678], [5.946, 9.102, 20.558], [3.286, 7.517, 19.265], [5.668, 5.507, 22.72], [3.138, 5.502, 22.915], [2.812, 0.251, 24.726], [1.903, 1.086, 15.068], [6.916, 2.001, 24.304], [0.3, 5.441, 20.52], [8.389, 5.502, 22.916], [6.917, 9.001, 24.304], [7.392, 2.631, 19.664], [2.104, 9.284, 19.654], [0.835, 2.813, 16.559], [8.061, 7.25, 24.727], [5.621, 3.755, 24.676], [5.665, 2.005, 22.718], [3.216, 0.431, 19.299], [1.667, 9.0, 24.305], [4.661, 6.004, 18.796], [7.081, 5.368, 19.178], [1.666, 5.501, 24.306], [4.253, 7.252, 23.205], [9.752, 8.667, 18.939], [9.713, 5.727, 18.868], [1.666, 2.001, 24.304], [0.371, 0.255, 24.677], [2.129, 1.659, 20.329], [9.504, 3.752, 23.204], [9.503, 7.254, 23.204], [0.37, 7.256, 24.68], [0.416, 2.006, 22.72], [7.853, 6.767, 17.108], [10.07, 0.233, 21.006], [8.334, 7.312, 19.141], [5.676, 5.653, 20.561], [3.139, 9.001, 22.916], [4.417, 7.331, 21.023], [6.203, 5.295, 17.389], [8.062, 0.251, 24.726], [9.768, 3.753, 21.181], [6.033, 10.241, 17.487], [4.956, 3.765, 20.991], [2.811, 7.249, 24.728], [3.138, 2.004, 22.914], [6.992, 7.356, 20.743], [8.388, 9.003, 22.916], [10.211, 4.066, 17.702], [2.812, 3.751, 24.729], [1.689, 6.861, 20.246], [9.502, 0.253, 23.202], [4.381, 0.232, 21.099], [5.808, 1.817, 20.624], [6.977, 0.219, 20.871], [4.252, 0.253, 23.203], [5.62, 0.256, 24.676], [0.418, 5.506, 22.721], [8.389, 2.003, 22.914], [5.62, 7.255, 24.679], [0.329, 8.885, 20.504], [0.417, 9.005, 22.72], [6.738, 9.69, 15.598], [4.618, 8.699, 16.05], [6.917, 5.501, 24.305], [5.667, 9.005, 22.721], [4.535, 9.186, 18.883], [5.084, 1.178, 18.822], [8.062, 3.751, 24.728], [0.273, 2.094, 20.541], [5.028, 1.145, 16.212], [9.659, 2.086, 18.741], [8.498, 6.147, 15.752], [3.725, 7.343, 16.029], [0.984, 3.94, 19.312], [4.726, 6.173, 16.122], [5.679, 9.038, 14.704], [6.998, 8.902, 18.679], [4.787, 2.621, 16.004], [2.522, 9.664, 13.923], [7.603, 1.023, 17.697], [8.226, 3.491, 17.487], [3.277, 2.828, 11.404], [5.465, 3.472, 17.112], [7.288, 5.146, 15.519], [6.016, 7.733, 14.073], [2.01, 1.864, 16.346], [2.27, 0.941, 17.544], [8.139, 2.247, 18.403], [5.545, 5.396, 13.866], [4.861, 9.946, 13.827], [3.228, 2.891, 16.301], [9.747, 5.328, 16.189], [2.978, 7.36, 14.731], [8.775, 7.065, 14.642]]}, "structure_after_r2SCAN": {"cell_angstrom": [10.5, 10.5, 30.0], "elements": "O Si Si O O Si Si O O Si O O Si O O O O O Si O O O O O O O O O Si O O Si O O O Si Si O O O Si O O O Si O O Si O O Si Si Si O Si O O O O Si O O Si Si Si O Si Si O O O O O O Hf O Hf Hf O O O O Hf Hf O Hf O O O O O O Hf Hf O O Hf Hf O O Hf O O Hf Hf O O O O Hf Hf O O Hf O O Hf O O O O O Hf O O Hf O Hf O Hf O O O O Hf O O O Hf O O O O Hf O O P P O O P O P Sr O O O O O O P O P Sr O O O O O", "tags": "0111010000010110100011110101010100000000111101111010001110010101110110011122112221212211122212112211221222211112112111221212121112222212112211211111111111111111111111111", "positions_angstrom": [[0.079, 10.281, 7.623], [7.516, 2.789, 11.514], [6.993, 5.552, 10.689], [1.204, 3.605, 9.768], [1.404, 2.57, 7.419], [6.48, 3.216, 9.0], [5.028, 10.358, 6.988], [2.867, 2.865, 5.309], [10.083, 4.404, 7.643], [9.795, 4.608, 6.032], [2.537, 8.238, 8.392], [5.962, 2.445, 11.93], [1.362, 2.436, 5.798], [8.958, 8.556, 11.612], [4.477, 0.428, 10.912], [9.0, 10.304, 5.464], [7.744, 6.881, 10.167], [5.268, 10.115, 8.567], [1.043, 3.939, 8.219], [8.203, 4.44, 5.68], [8.637, 9.139, 9.065], [5.664, 6.103, 11.469], [0.763, 2.245, 11.867], [0.639, 8.936, 10.082], [4.459, 1.349, 6.684], [0.151, 10.31, 12.286], [0.972, 0.906, 5.408], [4.447, 8.238, 10.26], [0.024, 10.211, 5.986], [1.458, 4.802, 12.058], [4.045, 9.175, 6.454], [4.663, 2.051, 10.989], [6.815, 3.069, 7.463], [0.403, 8.743, 5.464], [2.076, 5.134, 7.824], [9.358, 0.05, 8.676], [3.682, 5.298, 8.046], [0.218, 3.483, 5.271], [10.279, 6.094, 5.582], [7.656, 1.917, 5.345], [4.329, 6.712, 10.757], [0.819, 7.634, 12.376], [7.624, 2.52, 9.911], [4.437, 3.242, 14.711], [0.621, 7.326, 6.205], [3.928, 5.618, 9.617], [7.706, 4.438, 11.659], [5.176, 9.688, 10.127], [6.655, 9.378, 10.704], [2.228, 7.192, 5.994], [0.026, 8.83, 11.593], [4.264, 2.882, 6.155], [7.805, 0.562, 6.209], [8.265, 0.832, 7.754], [10.076, 1.209, 11.582], [5.081, 2.555, 9.49], [6.53, 4.803, 9.334], [6.435, 10.212, 6.205], [4.238, 3.925, 7.413], [1.625, 6.372, 11.677], [4.31, 6.599, 7.293], [1.261, 6.507, 10.084], [3.308, 7.849, 7.003], [1.732, 3.381, 11.284], [1.139, 7.772, 9.06], [9.836, 0.858, 10.0], [7.058, 3.302, 5.892], [7.946, 8.478, 10.37], [3.205, 6.659, 11.913], [5.545, 3.432, 5.276], [0.199, 7.421, 7.789], [8.687, 1.865, 12.16], [8.994, 7.339, 21.21], [2.099, 7.326, 17.394], [3.588, 3.88, 23.361], [-0.294, 3.883, 24.835], [5.261, 9.229, 20.727], [2.621, 7.625, 19.394], [5.003, 5.635, 22.878], [2.474, 5.63, 23.073], [2.148, 0.379, 24.884], [1.118, 1.254, 15.195], [6.252, 2.129, 24.461], [-0.367, 5.577, 20.69], [7.725, 5.63, 23.073], [6.252, 9.129, 24.462], [6.678, 2.752, 19.79], [1.428, 9.393, 19.748], [0.178, 2.996, 16.739], [7.397, 7.379, 24.885], [4.957, 3.883, 24.833], [5.001, 2.133, 22.876], [2.523, 0.553, 19.436], [1.003, 9.128, 24.463], [4.038, 6.131, 18.942], [6.432, 5.467, 19.376], [1.002, 5.629, 24.464], [3.589, 7.38, 23.362], [9.099, 8.798, 19.085], [9.038, 5.869, 19.034], [1.002, 2.129, 24.461], [-0.293, 0.383, 24.835], [1.432, 1.787, 20.438], [8.84, 3.88, 23.361], [8.839, 7.382, 23.362], [-0.294, 7.385, 24.837], [-0.248, 2.134, 22.878], [7.174, 6.892, 17.296], [9.397, 0.36, 21.145], [7.671, 7.463, 19.325], [5.01, 5.783, 20.722], [2.475, 9.129, 23.073], [3.735, 7.474, 21.156], [5.596, 5.368, 17.569], [7.398, 0.379, 24.884], [9.083, 3.887, 21.328], [5.369, 10.41, 17.693], [4.28, 3.894, 21.142], [2.147, 7.377, 24.886], [2.474, 2.132, 23.072], [6.317, 7.494, 20.907], [7.724, 9.131, 23.073], [9.54, 4.239, 17.88], [2.148, 3.879, 24.887], [1.034, 6.979, 20.389], [8.838, 0.381, 23.36], [3.686, 0.363, 21.226], [5.11, 1.952, 20.787], [6.278, 0.355, 21.029], [3.588, 0.381, 23.36], [4.956, 0.384, 24.834], [-0.247, 5.635, 22.879], [7.724, 2.131, 23.071], [4.956, 7.383, 24.837], [-0.329, 9.017, 20.654], [-0.247, 9.133, 22.877], [5.831, 9.656, 15.819], [3.637, 8.67, 16.04], [6.253, 5.629, 24.463], [5.003, 9.133, 22.878], [3.86, 9.307, 18.976], [4.391, 1.324, 18.961], [7.398, 3.879, 24.886], [-0.416, 2.218, 20.716], [4.341, 1.255, 16.33], [8.964, 2.266, 18.887], [7.846, 6.326, 15.933], [2.96, 7.202, 16.144], [0.313, 4.091, 19.474], [4.11, 6.199, 16.282], [4.802, 9.078, 14.845], [6.344, 9.072, 18.857], [4.121, 2.728, 16.082], [1.704, 9.606, 14.526], [6.94, 1.195, 17.798], [7.518, 3.672, 17.632], [3.282, 2.851, 11.371], [4.799, 3.581, 17.182], [6.656, 5.324, 15.642], [5.229, 7.837, 14.139], [1.325, 2.031, 16.464], [1.632, 1.091, 17.64], [7.45, 2.414, 18.537], [4.902, 5.498, 14.009], [4.001, 10.017, 13.982], [2.558, 3.029, 16.328], [9.09, 5.496, 16.355], [2.205, 7.029, 14.861], [8.139, 7.307, 14.884]]}, "run_times": ["melt and quench of 2 cells with the learned potential PET-MAD, 64 runs (169 atoms): 3,320 to 8,867 s each on 4 vCPUs (AMD EPYC).", "r²SCAN relaxation, 127 runs (169 atoms): 142 to 1,340 s each on 16 vCPUs (AMD EPYC, Intel Xeon).", "HSE06 single point, 4 runs (169 atoms): 420 to 1,516 s each on 16 vCPUs (AMD EPYC, Intel Xeon)."]}